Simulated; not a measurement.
{"material": "amorphous Er₂Si₂O₇ on GaN", "family": "amorphous insulators on GaN and silicon carbide", "design": {"channel": "GaN", "host": "Er", "guest": "Si", "share": 0.5, "nitrogen": 0}, "what": "one periodic stack of amorphous Er₂Si₂O₇ and GaN(0001), with two interfaces", "formula": "Er20Ga120H18N120O79Si20", "method": "Quenched from the melt with the learned potential PET-MAD, and partly relaxed in r²SCAN (our DFT code) with the channel's inner planes held. The barriers use this stack's line-up, HSE06 edges for the channel, and dielectric-dependent PBE0 edges for the vibrating glass. The channel is two mirrored halves, whose backs are capped with hydrogen and face each other across a gap.", "check_against_measurements": {"summary": "Barriers for holes were compared with 18 photoemission values from three groups, mostly of simple oxides on GaN. A change of insulator within one group's values was 0.63 eV off, against 1.03 eV for predicting no change, but among the metal oxides alone it was hardly better than predicting no change. Barriers for electrons failed the same check (1.6 eV off, no better than no change), and oxynitrides, the interface's own dipole and the other properties are unchecked.", "properties": {"barrier for holes": {"bar": "missed, with an error in a change of 0.63 eV, where 0.5 was allowed and predicting no change gives 1.03", "least_change_taken_as_resolved": "0.65 eV"}}, "failed": {"barrier for electrons": "an error in a change of 1.63 eV, against a bar of 0.50 and 1.60 for predicting no change"}}, "known_limit": "Against 12 measured cases on GaN and SiC, ten of this method's conduction edges were within about 0.8 eV, as often high as low. MgO's was about 3 eV too low, and that of an oxide of Al and Ti 1.5 eV too high. So a change in the barrier for electrons between insulators was no better than predicting none. Where our DFT code holds a lanthanide's 4f shell in the core, it uses pslibrary's PAW files with an added f projector. That projector was set by agreement with VASP, so a repeat in VASP isn't wholly independent.", "caveats": ["The learned potential treated Er as Y. DFT has Er with its 4f shell in the core, so the edges leave out any 4f levels.", "By our own rule, a cell is partly crystallised if its cations' strongest Bragg peak is over half a perfect crystal's. Glassy ones have 0.15 to 0.4 of it, and some lie between.", "The hybrid's gaps of these glasses can miss those of real films by about 2 eV either way. Silica's is 9.9 eV against a measured 8.9 (Afanas'ev and Stesmans, 2000), and MgO's barriers on GaN are 2.3 eV for holes and 0.1 for electrons, against a measured 1.2 and 2.8 (Supardan and colleagues, 2019)."], "against_photoemission": "This very pair wasn't compared. In the check's SiO₂ on GaN, the barrier for holes is within 0.1 eV of the median of 2 series of measurements (whose values span 1.2 eV). This design may miss by another amount.", "quench_ps": 13.8, "partly_crystallised": false, "strongest_bragg_peak_of_the_cations": 0.192, "barriers_ev": {"electrons": 2.392, "holes": 1.756}, "r2scan_gap_at_one_k_point_ev": 2.407, "largest_force_left_ev_angstrom": 0.035, "structure_from_learned_potential": {"lattice_angstrom": [[9.567, 5.524, 0.0], [-9.567, 5.524, 0.0], [0.0, 0.0, 46.201]], "sites_fractional": [["Ga", 0.0046, 0.5071, 0.6081], ["Ga", 0.1712, 0.8377, 0.6071], ["Ga", 0.0052, 0.0068, 0.6046], ["Ga", 0.1698, 0.3363, 0.6064], ["Ga", 0.3296, 0.665, 0.604], ["Ga", 0.3407, 0.175, 0.6087], ["Ga", 0.5031, 0.5089, 0.6088], ["Ga", 0.6738, 0.8372, 0.6061], ["Ga", 0.5011, 0.9962, 0.6089], ["Ga", 0.669, 0.335, 0.6097], ["Ga", 0.8397, 0.677, 0.6081], ["Ga", 0.8346, 0.1716, 0.6048], ["N", 0.1656, 0.6695, 0.5917], ["N", 0.338, 0.0056, 0.5943], ["N", 0.1724, 0.1709, 0.5932], ["N", 0.3333, 0.4996, 0.5925], ["N", 0.5032, 0.8313, 0.5935], ["N", 0.507, 0.3424, 0.5945], ["N", 0.6713, 0.6703, 0.5932], ["N", 0.8371, 0.005, 0.5924], ["N", 0.6657, 0.1669, 0.5936], ["N", 0.8361, 0.5056, 0.5957], ["N", 0.0065, 0.841, 0.5929], ["N", 0.0042, 0.3407, 0.5933], ["Ga", 0.1657, 0.6667, 0.5503], ["Ga", 0.3341, 0.001, 0.5519], ["Ga", 0.1683, 0.1673, 0.5509], ["Ga", 0.3338, 0.4995, 0.5507], ["Ga", 0.5008, 0.8338, 0.551], ["Ga", 0.5014, 0.3349, 0.5521], ["Ga", 0.6669, 0.6663, 0.5513], ["Ga", 0.8335, 0.0003, 0.5503], ["Ga", 0.6655, 0.1667, 0.5514], ["Ga", 0.8333, 0.5004, 0.5522], ["Ga", 0.0009, 0.8337, 0.5509], ["Ga", 0.0013, 0.3353, 0.5509], ["N", 0.0, 0.5, 0.5372], ["N", 0.1667, 0.8333, 0.5372], ["N", 0.0, 0.0, 0.5372], ["N", 0.1667, 0.3333, 0.5372], ["N", 0.3333, 0.6667, 0.5372], ["N", 0.3333, 0.1667, 0.5372], ["N", 0.5, 0.5, 0.5372], ["N", 0.6667, 0.8333, 0.5372], ["N", 0.5, 0.0, 0.5372], ["N", 0.6667, 0.3333, 0.5372], ["N", 0.8333, 0.6667, 0.5372], ["N", 0.8333, 0.1667, 0.5372], ["Ga", 0.0, 0.5, 0.4949], ["Ga", 0.1667, 0.8333, 0.4949], ["Ga", 0.0, 0.0, 0.4949], ["Ga", 0.1667, 0.3333, 0.4949], ["Ga", 0.3333, 0.6667, 0.4949], ["Ga", 0.3333, 0.1667, 0.4949], ["Ga", 0.5, 0.5, 0.4949], ["Ga", 0.6667, 0.8333, 0.4949], ["Ga", 0.5, 0.0, 0.4949], ["Ga", 0.6667, 0.3333, 0.4949], ["Ga", 0.8333, 0.6667, 0.4949], ["Ga", 0.8333, 0.1667, 0.4949], ["N", 0.1667, 0.6667, 0.481], ["N", 0.3333, 1.0, 0.481], ["N", 0.1667, 0.1667, 0.481], ["N", 0.3333, 0.5, 0.481], ["N", 0.5, 0.8333, 0.481], ["N", 0.5, 0.3333, 0.481], ["N", 0.6667, 0.6667, 0.481], ["N", 0.8333, 1.0, 0.481], ["N", 0.6667, 0.1667, 0.481], ["N", 0.8333, 0.5, 0.481], ["N", 0.0, 0.8333, 0.481], ["N", 1.0, 0.3333, 0.481], ["Ga", 0.1667, 0.6667, 0.4387], ["Ga", 0.3333, 1.0, 0.4387], ["Ga", 0.1667, 0.1667, 0.4387], ["Ga", 0.3333, 0.5, 0.4387], ["Ga", 0.5, 0.8333, 0.4387], ["Ga", 0.5, 0.3333, 0.4387], ["Ga", 0.6667, 0.6667, 0.4387], ["Ga", 0.8333, 1.0, 0.4387], ["Ga", 0.6667, 0.1667, 0.4387], ["Ga", 0.8333, 0.5, 0.4387], ["Ga", 0.0, 0.8333, 0.4387], ["Ga", 1.0, 0.3333, 0.4387], ["N", 0.0, 0.5, 0.4248], ["N", 0.1667, 0.8333, 0.4248], ["N", 0.0, 0.0, 0.4248], ["N", 0.1667, 0.3333, 0.4248], ["N", 0.3333, 0.6667, 0.4248], ["N", 0.3333, 0.1667, 0.4248], ["N", 0.5, 0.5, 0.4248], ["N", 0.6667, 0.8333, 0.4248], ["N", 0.5, 0.0, 0.4248], ["N", 0.6667, 0.3333, 0.4248], ["N", 0.8333, 0.6667, 0.4248], ["N", 0.8333, 0.1667, 0.4248], ["Ga", 0.0, 0.5, 0.3824], ["Ga", 0.1667, 0.8333, 0.3824], ["Ga", 0.0, 0.0, 0.3824], ["Ga", 0.1667, 0.3333, 0.3824], ["Ga", 0.3333, 0.6667, 0.3824], ["Ga", 0.3333, 0.1667, 0.3824], ["Ga", 0.5, 0.5, 0.3824], ["Ga", 0.6667, 0.8333, 0.3824], ["Ga", 0.5, 0.0, 0.3824], ["Ga", 0.6667, 0.3333, 0.3824], ["Ga", 0.8333, 0.6667, 0.3824], ["Ga", 0.8333, 0.1667, 0.3824], ["N", 0.1667, 0.6667, 0.3686], ["N", 0.3333, 1.0, 0.3686], ["N", 0.1667, 0.1667, 0.3686], ["N", 0.3333, 0.5, 0.3686], ["N", 0.5, 0.8333, 0.3686], ["N", 0.5, 0.3333, 0.3686], ["N", 0.6667, 0.6667, 0.3686], ["N", 0.8333, 1.0, 0.3686], ["N", 0.6667, 0.1667, 0.3686], ["N", 0.8333, 0.5, 0.3686], ["N", 0.0, 0.8333, 0.3686], ["N", 1.0, 0.3333, 0.3686], ["H", 0.3333, 1.0, 0.3465], ["H", 0.1667, 0.1667, 0.3465], ["H", 0.3333, 0.5, 0.3465], ["H", 0.5, 0.8333, 0.3465], ["H", 0.6667, 0.6667, 0.3465], ["H", 0.6667, 0.1667, 0.3465], ["H", 0.8333, 0.5, 0.3465], ["H", 0.0, 0.8333, 0.3465], ["H", 1.0, 0.3333, 0.3465], ["Ga", 0.004, 0.4995, 0.0007], ["Ga", 0.1623, 0.8278, 0.9982], ["Ga", 0.9971, 0.0014, 0.0019], ["Ga", 0.1702, 0.3369, 0.9979], ["Ga", 0.332, 0.6652, 0.001], ["Ga", 0.3293, 0.1618, 0.9971], ["Ga", 0.4988, 0.4996, 0.0022], ["Ga", 0.6645, 0.8321, 0.0041], ["Ga", 0.4955, 0.9963, 0.9983], ["Ga", 0.6683, 0.3321, 0.9974], ["Ga", 0.8356, 0.6691, 0.002], ["Ga", 0.8313, 0.1648, 0.0008], ["N", 0.1682, 0.6673, 0.0144], ["N", 0.3287, 0.996, 0.0126], ["N", 0.1672, 0.1686, 0.0126], ["N", 0.3321, 0.4992, 0.0149], ["N", 0.4968, 0.8325, 0.0146], ["N", 0.4992, 0.3297, 0.0121], ["N", 0.6668, 0.6654, 0.015], ["N", 0.8317, 0.0002, 0.0158], ["N", 0.6635, 0.1648, 0.0128], ["N", 0.8332, 0.4986, 0.0134], ["N", 0.0014, 0.8368, 0.0142], ["N", 0.0011, 0.3279, 0.0139], ["Ga", 0.167, 0.6673, 0.0562], ["Ga", 0.3324, 0.9993, 0.0551], ["Ga", 0.1679, 0.1681, 0.0554], ["Ga", 0.3324, 0.4996, 0.0566], ["Ga", 0.4987, 0.8336, 0.0565], ["Ga", 0.4999, 0.3317, 0.0553], ["Ga", 0.6668, 0.6662, 0.0571], ["Ga", 0.8339, 0.0009, 0.0573], ["Ga", 0.6659, 0.1664, 0.0555], ["Ga", 0.833, 0.4988, 0.0558], ["Ga", 0.0012, 0.8341, 0.0564], ["Ga", 0.0008, 0.3323, 0.056], ["N", 0.0, 0.5, 0.0701], ["N", 0.1667, 0.8333, 0.0701], ["N", 0.0, 0.0, 0.0701], ["N", 0.1667, 0.3333, 0.0701], ["N", 0.3333, 0.6667, 0.0701], ["N", 0.3333, 0.1667, 0.0701], ["N", 0.5, 0.5, 0.0701], ["N", 0.6667, 0.8333, 0.0701], ["N", 0.5, 0.0, 0.0701], ["N", 0.6667, 0.3333, 0.0701], ["N", 0.8333, 0.6667, 0.0701], ["N", 0.8333, 0.1667, 0.0701], ["Ga", 0.0, 0.5, 0.1124], ["Ga", 0.1667, 0.8333, 0.1124], ["Ga", 0.0, 0.0, 0.1124], ["Ga", 0.1667, 0.3333, 0.1124], ["Ga", 0.3333, 0.6667, 0.1124], ["Ga", 0.3333, 0.1667, 0.1124], ["Ga", 0.5, 0.5, 0.1124], ["Ga", 0.6667, 0.8333, 0.1124], ["Ga", 0.5, 0.0, 0.1124], ["Ga", 0.6667, 0.3333, 0.1124], ["Ga", 0.8333, 0.6667, 0.1124], ["Ga", 0.8333, 0.1667, 0.1124], ["N", 0.1667, 0.6667, 0.1263], ["N", 0.3333, 1.0, 0.1263], ["N", 0.1667, 0.1667, 0.1263], ["N", 0.3333, 0.5, 0.1263], ["N", 0.5, 0.8333, 0.1263], ["N", 0.5, 0.3333, 0.1263], ["N", 0.6667, 0.6667, 0.1263], ["N", 0.8333, 1.0, 0.1263], ["N", 0.6667, 0.1667, 0.1263], ["N", 0.8333, 0.5, 0.1263], ["N", 0.0, 0.8333, 0.1263], ["N", 1.0, 0.3333, 0.1263], ["Ga", 0.1667, 0.6667, 0.1686], ["Ga", 0.3333, 1.0, 0.1686], ["Ga", 0.1667, 0.1667, 0.1686], ["Ga", 0.3333, 0.5, 0.1686], ["Ga", 0.5, 0.8333, 0.1686], ["Ga", 0.5, 0.3333, 0.1686], ["Ga", 0.6667, 0.6667, 0.1686], ["Ga", 0.8333, 1.0, 0.1686], ["Ga", 0.6667, 0.1667, 0.1686], ["Ga", 0.8333, 0.5, 0.1686], ["Ga", 0.0, 0.8333, 0.1686], ["Ga", 1.0, 0.3333, 0.1686], ["N", 0.0, 0.5, 0.1825], ["N", 0.1667, 0.8333, 0.1825], ["N", 0.0, 0.0, 0.1825], ["N", 0.1667, 0.3333, 0.1825], ["N", 0.3333, 0.6667, 0.1825], ["N", 0.3333, 0.1667, 0.1825], ["N", 0.5, 0.5, 0.1825], ["N", 0.6667, 0.8333, 0.1825], ["N", 0.5, 0.0, 0.1825], ["N", 0.6667, 0.3333, 0.1825], ["N", 0.8333, 0.6667, 0.1825], ["N", 0.8333, 0.1667, 0.1825], ["Ga", 0.0, 0.5, 0.2249], ["Ga", 0.1667, 0.8333, 0.2249], ["Ga", 0.0, 0.0, 0.2249], ["Ga", 0.1667, 0.3333, 0.2249], ["Ga", 0.3333, 0.6667, 0.2249], ["Ga", 0.3333, 0.1667, 0.2249], ["Ga", 0.5, 0.5, 0.2249], ["Ga", 0.6667, 0.8333, 0.2249], ["Ga", 0.5, 0.0, 0.2249], ["Ga", 0.6667, 0.3333, 0.2249], ["Ga", 0.8333, 0.6667, 0.2249], ["Ga", 0.8333, 0.1667, 0.2249], ["N", 0.1667, 0.6667, 0.2387], ["N", 0.3333, 1.0, 0.2387], ["N", 0.1667, 0.1667, 0.2387], ["N", 0.3333, 0.5, 0.2387], ["N", 0.5, 0.8333, 0.2387], ["N", 0.5, 0.3333, 0.2387], ["N", 0.6667, 0.6667, 0.2387], ["N", 0.8333, 1.0, 0.2387], ["N", 0.6667, 0.1667, 0.2387], ["N", 0.8333, 0.5, 0.2387], ["N", 0.0, 0.8333, 0.2387], ["N", 1.0, 0.3333, 0.2387], ["H", 0.3333, 1.0, 0.2608], ["H", 0.1667, 0.1667, 0.2608], ["H", 0.3333, 0.5, 0.2608], ["H", 0.5, 0.8333, 0.2608], ["H", 0.6667, 0.6667, 0.2608], ["H", 0.6667, 0.1667, 0.2608], ["H", 0.8333, 0.5, 0.2608], ["H", 0.0, 0.8333, 0.2608], ["H", 1.0, 0.3333, 0.2608], ["O", 0.5666, 0.0656, 0.8505], ["Er", 0.3235, 0.8498, 0.7281], ["O", 0.3609, 0.2033, 0.6479], ["Er", 0.8389, 0.5077, 0.8731], ["O", 0.9514, 0.4784, 0.831], ["O", 0.3174, 0.03, 0.7084], ["O", 0.9886, 0.4176, 0.8861], ["O", 0.6721, 0.7456, 0.7382], ["O", 0.8731, 0.1936, 0.6443], ["O", 0.5006, 0.524, 0.962], ["O", 0.2215, 0.6992, 0.6928], ["O", 0.0227, 0.4738, 0.9634], ["O", 0.8464, 0.8846, 0.8368], ["O", 0.1146, 0.7738, 0.9602], ["Si", 0.6618, 0.1224, 0.8792], ["O", 0.8174, 0.1387, 0.9594], ["O", 0.2457, 0.7998, 0.7713], ["Si", 0.8486, 0.8623, 0.6605], ["O", 0.5044, 0.4706, 0.7465], ["Er", 0.9042, 0.8272, 0.7357], ["O", 0.68, 0.8634, 0.9645], ["O", 0.9872, 0.7353, 0.8624], ["O", 0.1939, 0.9817, 0.8399], ["O", 0.9049, 0.5774, 0.9211], ["O", 0.0622, 0.287, 0.8509], ["Si", 0.6472, 0.4637, 0.8135], ["Er", 0.1636, 0.5232, 0.8485], ["O", 0.9373, 0.5272, 0.7727], ["O", 0.1584, 0.2437, 0.7923], ["Si", 0.8621, 0.4911, 0.7411], ["O", 0.7041, 0.8527, 0.6472], ["O", 0.9217, 0.3992, 0.7241], ["Er", 0.3384, 0.4678, 0.7958], ["O", 0.2262, 0.3647, 0.958], ["O", 0.4654, 0.0878, 0.8028], ["O", 0.2249, 0.5819, 0.8018], ["Si", 0.0012, 0.1822, 0.6595], ["O", 0.7054, 0.6243, 0.8927], ["O", 0.7002, 0.0405, 0.8064], ["Er", 0.5154, 0.8386, 0.9329], ["O", 0.0116, 0.2277, 0.9124], ["O", 0.6803, 0.3103, 0.6489], ["O", 0.4796, 0.9785, 0.9588], ["O", 0.487, 0.3878, 0.8024], ["O", 0.8689, 0.882, 0.6941], ["O", 0.9818, 0.2242, 0.6919], ["Si", 0.2281, 0.0911, 0.8681], ["Er", 0.6298, 0.8734, 0.7721], ["Er", 0.1397, 0.1078, 0.9277], ["O", 0.7247, 0.634, 0.8045], ["O", 0.1639, 0.8058, 0.646], ["Er", 0.8499, 0.3369, 0.677], ["O", 0.4507, 0.8451, 0.8089], ["O", 0.2199, 0.2232, 0.7129], ["O", 0.7852, 0.0549, 0.7374], ["O", 0.3565, 0.6527, 0.9609], ["O", 0.0032, 0.8579, 0.9207], ["O", 0.1534, 0.2997, 0.6471], ["Er", 0.3611, 0.3689, 0.6767], ["O", 0.5369, 0.8916, 0.704], ["Si", 0.5327, 0.3468, 0.7353], ["O", 0.6902, 0.3855, 0.7438], ["Si", 0.3578, 0.5137, 0.9469], ["Si", 0.8187, 0.9955, 0.9491], ["O", 0.6702, 0.165, 0.7016], ["Si", 0.8495, 0.7987, 0.8087], ["O", 0.0248, 0.5265, 0.6502], ["O", 0.3287, 0.2353, 0.8512], ["O", 0.076, 0.0622, 0.8791], ["O", 0.4946, 0.9672, 0.6477], ["O", 0.3943, 0.5579, 0.9132], ["O", 0.5372, 0.9912, 0.7503], ["Si", 0.5152, 0.6158, 0.7353], ["Er", 0.9392, 0.1348, 0.8161], ["O", 0.6755, 0.3309, 0.9566], ["Si", 0.975, 0.2611, 0.8809], ["Er", 0.4707, 0.4544, 0.8742], ["Si", 0.5494, 0.0207, 0.8167], ["O", 0.8154, 0.1397, 0.8701], ["O", 0.2944, 0.0691, 0.8975], ["Er", 0.3228, 0.1594, 0.8023], ["O", 0.1991, 0.7555, 0.8304], ["O", 0.7769, 0.9409, 0.9163], ["Er", 0.4795, 0.1531, 0.9278], ["O", 0.7227, 0.3778, 0.8027], ["O", 0.4369, 0.6515, 0.7617], ["Si", 0.8864, 0.4158, 0.7993], ["O", 0.847, 0.8942, 0.7819], ["O", 0.9786, 0.0257, 0.6478], ["O", 0.1252, 0.9973, 0.7468], ["O", 0.9982, 0.7985, 0.8069], ["Si", 0.2555, 0.1125, 0.7283], ["O", 0.355, 0.5171, 0.8424], ["O", 0.4903, 0.348, 0.9118], ["Si", 0.1714, 0.6756, 0.6596], ["Er", 0.8663, 0.8469, 0.8847], ["Si", 0.9774, 0.7261, 0.9406], ["Er", 0.4915, 0.7475, 0.6686], ["Si", 0.6404, 0.0347, 0.722], ["O", 0.8965, 0.6338, 0.7258], ["Er", 0.4864, 0.1334, 0.6723], ["O", 0.4436, 0.5855, 0.7036], ["O", 0.3096, 0.1375, 0.9577], ["O", 0.5117, 0.3261, 0.7008], ["Si", 0.2807, 0.748, 0.8001], ["O", 0.864, 0.7405, 0.6456], ["O", 0.7002, 0.274, 0.8932], ["Er", 0.9836, 0.2456, 0.7389], ["O", 0.5638, 0.0123, 0.9038], ["O", 0.2951, 0.6544, 0.6436], ["O", 0.8397, 0.6852, 0.9621], ["O", 0.6482, 0.4591, 0.8482], ["Er", 0.8887, 0.3499, 0.9336], ["O", 0.3964, 0.2075, 0.751], ["O", 0.9677, 0.0174, 0.9616], ["Er", 0.6626, 0.514, 0.9345], ["O", 0.4827, 0.5439, 0.6466], ["O", 0.921, 0.294, 0.7884], ["Si", 0.0896, 0.8125, 0.8357]]}, "structure_after_r2scan": {"lattice_angstrom": [[9.567, 5.524, 0.0], [-9.567, 5.524, 0.0], [0.0, 0.0, 46.201]], "sites_fractional": [["Ga", 0.0022, 0.5048, 0.6083], ["Ga", 0.169, 0.8355, 0.6076], ["Ga", 0.0028, 0.005, 0.6053], ["Ga", 0.1675, 0.3346, 0.6071], ["Ga", 0.3277, 0.6642, 0.6047], ["Ga", 0.3387, 0.1727, 0.609], ["Ga", 0.5009, 0.5068, 0.6092], ["Ga", 0.67, 0.8357, 0.6062], ["Ga", 0.499, 0.9966, 0.609], ["Ga", 0.6666, 0.333, 0.6102], ["Ga", 0.8371, 0.6759, 0.6082], ["Ga", 0.8328, 0.1701, 0.6052], ["N", 0.1637, 0.6676, 0.5921], ["N", 0.3348, 0.0037, 0.5943], ["N", 0.1699, 0.1694, 0.5937], ["N", 0.331, 0.4985, 0.5931], ["N", 0.5005, 0.8305, 0.5936], ["N", 0.5049, 0.3406, 0.5947], ["N", 0.6686, 0.669, 0.5934], ["N", 0.8352, 0.0035, 0.5928], ["N", 0.6652, 0.1667, 0.5937], ["N", 0.8342, 0.5044, 0.5959], ["N", 0.0048, 0.84, 0.5932], ["N", 0.0026, 0.3389, 0.5935], ["Ga", 0.1656, 0.6666, 0.5506], ["Ga", 0.3336, 0.0007, 0.552], ["Ga", 0.1681, 0.1672, 0.5512], ["Ga", 0.3334, 0.4994, 0.551], ["Ga", 0.5003, 0.8336, 0.5512], ["Ga", 0.5012, 0.3347, 0.5522], ["Ga", 0.6665, 0.6661, 0.5514], ["Ga", 0.8333, 0.0002, 0.5505], ["Ga", 0.6655, 0.1667, 0.5515], ["Ga", 0.833, 0.5002, 0.5523], ["Ga", 0.001, 0.8339, 0.5511], ["Ga", 0.0012, 0.3351, 0.5511], ["N", 0.0, 0.5, 0.5372], ["N", 0.1667, 0.8333, 0.5372], ["N", 0.0, 0.0, 0.5372], ["N", 0.1667, 0.3333, 0.5372], ["N", 0.3333, 0.6667, 0.5372], ["N", 0.3333, 0.1667, 0.5372], ["N", 0.5, 0.5, 0.5372], ["N", 0.6667, 0.8333, 0.5372], ["N", 0.5, 0.0, 0.5372], ["N", 0.6667, 0.3333, 0.5372], ["N", 0.8333, 0.6667, 0.5372], ["N", 0.8333, 0.1667, 0.5372], ["Ga", 0.0, 0.5, 0.4949], ["Ga", 0.1667, 0.8333, 0.4949], ["Ga", 0.0, 0.0, 0.4949], ["Ga", 0.1667, 0.3333, 0.4949], ["Ga", 0.3333, 0.6667, 0.4949], ["Ga", 0.3333, 0.1667, 0.4949], ["Ga", 0.5, 0.5, 0.4949], ["Ga", 0.6667, 0.8333, 0.4949], ["Ga", 0.5, 0.0, 0.4949], ["Ga", 0.6667, 0.3333, 0.4949], ["Ga", 0.8333, 0.6667, 0.4949], ["Ga", 0.8333, 0.1667, 0.4949], ["N", 0.1667, 0.6667, 0.481], ["N", 0.3333, 1.0, 0.481], ["N", 0.1667, 0.1667, 0.481], ["N", 0.3333, 0.5, 0.481], ["N", 0.5, 0.8333, 0.481], ["N", 0.5, 0.3333, 0.481], ["N", 0.6667, 0.6667, 0.481], ["N", 0.8333, 1.0, 0.481], ["N", 0.6667, 0.1667, 0.481], ["N", 0.8333, 0.5, 0.481], ["N", 0.0, 0.8333, 0.481], ["N", 1.0, 0.3333, 0.481], ["Ga", 0.1667, 0.6667, 0.4387], ["Ga", 0.3333, 1.0, 0.4387], ["Ga", 0.1667, 0.1667, 0.4387], ["Ga", 0.3333, 0.5, 0.4387], ["Ga", 0.5, 0.8333, 0.4387], ["Ga", 0.5, 0.3333, 0.4387], ["Ga", 0.6667, 0.6667, 0.4387], ["Ga", 0.8333, 1.0, 0.4387], ["Ga", 0.6667, 0.1667, 0.4387], ["Ga", 0.8333, 0.5, 0.4387], ["Ga", 0.0, 0.8333, 0.4387], ["Ga", 1.0, 0.3333, 0.4387], ["N", 0.0, 0.5, 0.4248], ["N", 0.1667, 0.8333, 0.4248], ["N", 0.0, 0.0, 0.4248], ["N", 0.1667, 0.3333, 0.4248], ["N", 0.3333, 0.6667, 0.4248], ["N", 0.3333, 0.1667, 0.4248], ["N", 0.5, 0.5, 0.4248], ["N", 0.6667, 0.8333, 0.4248], ["N", 0.5, 0.0, 0.4248], ["N", 0.6667, 0.3333, 0.4248], ["N", 0.8333, 0.6667, 0.4248], ["N", 0.8333, 0.1667, 0.4248], ["Ga", 0.0, 0.5, 0.3824], ["Ga", 0.1667, 0.8333, 0.3824], ["Ga", 0.0, 0.0, 0.3824], ["Ga", 0.1667, 0.3333, 0.3824], ["Ga", 0.3333, 0.6667, 0.3824], ["Ga", 0.3333, 0.1667, 0.3824], ["Ga", 0.5, 0.5, 0.3824], ["Ga", 0.6667, 0.8333, 0.3824], ["Ga", 0.5, 0.0, 0.3824], ["Ga", 0.6667, 0.3333, 0.3824], ["Ga", 0.8333, 0.6667, 0.3824], ["Ga", 0.8333, 0.1667, 0.3824], ["N", 0.1667, 0.6667, 0.3686], ["N", 0.3333, 1.0, 0.3686], ["N", 0.1667, 0.1667, 0.3686], ["N", 0.3333, 0.5, 0.3686], ["N", 0.5, 0.8333, 0.3686], ["N", 0.5, 0.3333, 0.3686], ["N", 0.6667, 0.6667, 0.3686], ["N", 0.8333, 1.0, 0.3686], ["N", 0.6667, 0.1667, 0.3686], ["N", 0.8333, 0.5, 0.3686], ["N", 0.0, 0.8333, 0.3686], ["N", 1.0, 0.3333, 0.3686], ["H", 0.3333, 1.0, 0.3465], ["H", 0.1667, 0.1667, 0.3465], ["H", 0.3333, 0.5, 0.3465], ["H", 0.5, 0.8333, 0.3465], ["H", 0.6667, 0.6667, 0.3465], ["H", 0.6667, 0.1667, 0.3465], ["H", 0.8333, 0.5, 0.3465], ["H", 0.0, 0.8333, 0.3465], ["H", 1.0, 0.3333, 0.3465], ["Ga", 0.0024, 0.4973, 0.0003], ["Ga", 0.1603, 0.8249, 0.9979], ["Ga", 0.9971, 0.0005, 0.0017], ["Ga", 0.1706, 0.3362, 0.9978], ["Ga", 0.3328, 0.6639, 0.0004], ["Ga", 0.3276, 0.1595, 0.9966], ["Ga", 0.4989, 0.4984, 0.0018], ["Ga", 0.6648, 0.832, 0.004], ["Ga", 0.4947, 0.9952, 0.9985], ["Ga", 0.668, 0.3305, 0.997], ["Ga", 0.8342, 0.667, 0.0016], ["Ga", 0.8318, 0.1642, 0.0003], ["N", 0.1681, 0.6652, 0.0139], ["N", 0.3272, 0.994, 0.0124], ["N", 0.167, 0.1675, 0.0125], ["N", 0.333, 0.4988, 0.0147], ["N", 0.4967, 0.8314, 0.0144], ["N", 0.4985, 0.328, 0.0118], ["N", 0.6664, 0.6648, 0.0148], ["N", 0.8322, 0.0001, 0.0156], ["N", 0.6641, 0.1639, 0.0126], ["N", 0.8324, 0.4972, 0.0133], ["N", 0.0003, 0.835, 0.0139], ["N", 0.0012, 0.3269, 0.0138], ["Ga", 0.1671, 0.667, 0.0559], ["Ga", 0.332, 0.999, 0.055], ["Ga", 0.1678, 0.168, 0.0553], ["Ga", 0.3325, 0.4997, 0.0565], ["Ga", 0.4985, 0.8334, 0.0564], ["Ga", 0.4998, 0.3314, 0.055], ["Ga", 0.6668, 0.6661, 0.0569], ["Ga", 0.8339, 0.0011, 0.0571], ["Ga", 0.6661, 0.1664, 0.0554], ["Ga", 0.8328, 0.4986, 0.0557], ["Ga", 0.0009, 0.8339, 0.0562], ["Ga", 0.0008, 0.3322, 0.0558], ["N", 0.0, 0.5, 0.0701], ["N", 0.1667, 0.8333, 0.0701], ["N", 0.0, 0.0, 0.0701], ["N", 0.1667, 0.3333, 0.0701], ["N", 0.3333, 0.6667, 0.0701], ["N", 0.3333, 0.1667, 0.0701], ["N", 0.5, 0.5, 0.0701], ["N", 0.6667, 0.8333, 0.0701], ["N", 0.5, 0.0, 0.0701], ["N", 0.6667, 0.3333, 0.0701], ["N", 0.8333, 0.6667, 0.0701], ["N", 0.8333, 0.1667, 0.0701], ["Ga", 0.0, 0.5, 0.1124], ["Ga", 0.1667, 0.8333, 0.1124], ["Ga", 0.0, 0.0, 0.1124], ["Ga", 0.1667, 0.3333, 0.1124], ["Ga", 0.3333, 0.6667, 0.1124], ["Ga", 0.3333, 0.1667, 0.1124], ["Ga", 0.5, 0.5, 0.1124], ["Ga", 0.6667, 0.8333, 0.1124], ["Ga", 0.5, 0.0, 0.1124], ["Ga", 0.6667, 0.3333, 0.1124], ["Ga", 0.8333, 0.6667, 0.1124], ["Ga", 0.8333, 0.1667, 0.1124], ["N", 0.1667, 0.6667, 0.1263], ["N", 0.3333, 1.0, 0.1263], ["N", 0.1667, 0.1667, 0.1263], ["N", 0.3333, 0.5, 0.1263], ["N", 0.5, 0.8333, 0.1263], ["N", 0.5, 0.3333, 0.1263], ["N", 0.6667, 0.6667, 0.1263], ["N", 0.8333, 1.0, 0.1263], ["N", 0.6667, 0.1667, 0.1263], ["N", 0.8333, 0.5, 0.1263], ["N", 0.0, 0.8333, 0.1263], ["N", 1.0, 0.3333, 0.1263], ["Ga", 0.1667, 0.6667, 0.1686], ["Ga", 0.3333, 1.0, 0.1686], ["Ga", 0.1667, 0.1667, 0.1686], ["Ga", 0.3333, 0.5, 0.1686], ["Ga", 0.5, 0.8333, 0.1686], ["Ga", 0.5, 0.3333, 0.1686], ["Ga", 0.6667, 0.6667, 0.1686], ["Ga", 0.8333, 1.0, 0.1686], ["Ga", 0.6667, 0.1667, 0.1686], ["Ga", 0.8333, 0.5, 0.1686], ["Ga", 0.0, 0.8333, 0.1686], ["Ga", 1.0, 0.3333, 0.1686], ["N", 0.0, 0.5, 0.1825], ["N", 0.1667, 0.8333, 0.1825], ["N", 0.0, 0.0, 0.1825], ["N", 0.1667, 0.3333, 0.1825], ["N", 0.3333, 0.6667, 0.1825], ["N", 0.3333, 0.1667, 0.1825], ["N", 0.5, 0.5, 0.1825], ["N", 0.6667, 0.8333, 0.1825], ["N", 0.5, 0.0, 0.1825], ["N", 0.6667, 0.3333, 0.1825], ["N", 0.8333, 0.6667, 0.1825], ["N", 0.8333, 0.1667, 0.1825], ["Ga", 0.0, 0.5, 0.2249], ["Ga", 0.1667, 0.8333, 0.2249], ["Ga", 0.0, 0.0, 0.2249], ["Ga", 0.1667, 0.3333, 0.2249], ["Ga", 0.3333, 0.6667, 0.2249], ["Ga", 0.3333, 0.1667, 0.2249], ["Ga", 0.5, 0.5, 0.2249], ["Ga", 0.6667, 0.8333, 0.2249], ["Ga", 0.5, 0.0, 0.2249], ["Ga", 0.6667, 0.3333, 0.2249], ["Ga", 0.8333, 0.6667, 0.2249], ["Ga", 0.8333, 0.1667, 0.2249], ["N", 0.1667, 0.6667, 0.2387], ["N", 0.3333, 1.0, 0.2387], ["N", 0.1667, 0.1667, 0.2387], ["N", 0.3333, 0.5, 0.2387], ["N", 0.5, 0.8333, 0.2387], ["N", 0.5, 0.3333, 0.2387], ["N", 0.6667, 0.6667, 0.2387], ["N", 0.8333, 1.0, 0.2387], ["N", 0.6667, 0.1667, 0.2387], ["N", 0.8333, 0.5, 0.2387], ["N", 0.0, 0.8333, 0.2387], ["N", 1.0, 0.3333, 0.2387], ["H", 0.3333, 1.0, 0.2608], ["H", 0.1667, 0.1667, 0.2608], ["H", 0.3333, 0.5, 0.2608], ["H", 0.5, 0.8333, 0.2608], ["H", 0.6667, 0.6667, 0.2608], ["H", 0.6667, 0.1667, 0.2608], ["H", 0.8333, 0.5, 0.2608], ["H", 0.0, 0.8333, 0.2608], ["H", 1.0, 0.3333, 0.2608], ["O", 0.5641, 0.0544, 0.8507], ["Er", 0.3144, 0.8372, 0.7282], ["O", 0.3598, 0.1996, 0.6482], ["Er", 0.8368, 0.4982, 0.873], ["O", 0.947, 0.465, 0.8315], ["O", 0.3172, 0.018, 0.7084], ["O", 0.9863, 0.4056, 0.8869], ["O", 0.6574, 0.7317, 0.7385], ["O", 0.8708, 0.1941, 0.6449], ["O", 0.5019, 0.5199, 0.9615], ["O", 0.2062, 0.6863, 0.6939], ["O", 0.0105, 0.466, 0.963], ["O", 0.8432, 0.8763, 0.8368], ["O", 0.1071, 0.7668, 0.9602], ["Si", 0.6574, 0.1157, 0.8795], ["O", 0.8195, 0.1377, 0.9586], ["O", 0.2384, 0.7818, 0.771], ["Si", 0.8403, 0.8594, 0.6607], ["O", 0.4804, 0.4541, 0.7479], ["Er", 0.8889, 0.8201, 0.7357], ["O", 0.6801, 0.865, 0.9644], ["O", 0.9795, 0.7244, 0.8621], ["O", 0.1939, 0.9698, 0.8403], ["O", 0.8987, 0.5678, 0.9204], ["O", 0.0521, 0.2729, 0.8506], ["Si", 0.6431, 0.4529, 0.8145], ["Er", 0.1572, 0.5058, 0.8483], ["O", 0.9251, 0.5127, 0.7731], ["O", 0.1565, 0.2301, 0.7954], ["Si", 0.8424, 0.4825, 0.7423], ["O", 0.6942, 0.8469, 0.6474], ["O", 0.898, 0.3907, 0.7238], ["Er", 0.3318, 0.4532, 0.7964], ["O", 0.2265, 0.3662, 0.9585], ["O", 0.4594, 0.0757, 0.8032], ["O", 0.219, 0.566, 0.8027], ["Si", 0.9973, 0.1815, 0.6608], ["O", 0.701, 0.6175, 0.893], ["O", 0.6939, 0.0272, 0.8059], ["Er", 0.5182, 0.8416, 0.9339], ["O", 0.0145, 0.2136, 0.9122], ["O", 0.6751, 0.3073, 0.6494], ["O", 0.4789, 0.9771, 0.959], ["O", 0.4825, 0.3766, 0.8034], ["O", 0.8527, 0.8738, 0.6944], ["O", 0.9755, 0.2234, 0.693], ["Si", 0.2261, 0.0786, 0.8684], ["Er", 0.6191, 0.8617, 0.7721], ["Er", 0.1318, 0.0887, 0.9267], ["O", 0.7214, 0.6223, 0.8051], ["O", 0.1578, 0.7986, 0.6463], ["Er", 0.8409, 0.3313, 0.6767], ["O", 0.4444, 0.8323, 0.8091], ["O", 0.2172, 0.2056, 0.7097], ["O", 0.7719, 0.0406, 0.7372], ["O", 0.3612, 0.6529, 0.9601], ["O", 0.9959, 0.8475, 0.9202], ["O", 0.1502, 0.2968, 0.6481], ["Er", 0.3562, 0.3582, 0.6769], ["O", 0.5242, 0.8778, 0.7028], ["Si", 0.5152, 0.3341, 0.7365], ["O", 0.6721, 0.3771, 0.7467], ["Si", 0.359, 0.5106, 0.9463], ["Si", 0.8202, 0.9938, 0.9483], ["O", 0.6635, 0.1533, 0.7012], ["Si", 0.8439, 0.7886, 0.8086], ["O", 0.0198, 0.5191, 0.6504], ["O", 0.3291, 0.224, 0.8521], ["O", 0.0725, 0.0472, 0.8789], ["O", 0.4898, 0.9727, 0.6475], ["O", 0.3931, 0.5462, 0.9124], ["O", 0.5253, 0.9741, 0.7496], ["Si", 0.4999, 0.6027, 0.7363], ["Er", 0.9385, 0.1242, 0.8157], ["O", 0.6723, 0.3255, 0.9559], ["Si", 0.9708, 0.2483, 0.8816], ["Er", 0.4689, 0.4459, 0.8745], ["Si", 0.5441, 0.0085, 0.8168], ["O", 0.8097, 0.1287, 0.8718], ["O", 0.2905, 0.0576, 0.8982], ["Er", 0.3224, 0.1529, 0.8042], ["O", 0.1901, 0.7396, 0.8302], ["O", 0.7765, 0.9337, 0.9159], ["Er", 0.4741, 0.1475, 0.9278], ["O", 0.7159, 0.3629, 0.8044], ["O", 0.4256, 0.6418, 0.7627], ["Si", 0.8792, 0.403, 0.8], ["O", 0.8357, 0.88, 0.7816], ["O", 0.9712, 0.0237, 0.6488], ["O", 0.1102, 0.9774, 0.7437], ["O", 0.9944, 0.792, 0.8069], ["Si", 0.2454, 0.0953, 0.727], ["O", 0.3464, 0.4981, 0.8427], ["O", 0.4879, 0.3395, 0.9114], ["Si", 0.1654, 0.669, 0.6604], ["Er", 0.8606, 0.8358, 0.8843], ["Si", 0.97, 0.7156, 0.9403], ["Er", 0.486, 0.7286, 0.6695], ["Si", 0.6275, 0.0191, 0.7212], ["O", 0.8762, 0.6261, 0.7279], ["Er", 0.4815, 0.1287, 0.6731], ["O", 0.4305, 0.5711, 0.7042], ["O", 0.3052, 0.1304, 0.9572], ["O", 0.5051, 0.3195, 0.7017], ["Si", 0.2741, 0.7327, 0.8001], ["O", 0.8592, 0.7402, 0.6455], ["O", 0.6978, 0.2694, 0.8927], ["Er", 0.9521, 0.2403, 0.7394], ["O", 0.5591, 0.0089, 0.9045], ["O", 0.2945, 0.6542, 0.6446], ["O", 0.832, 0.6735, 0.9616], ["O", 0.6459, 0.4515, 0.8493], ["Er", 0.8803, 0.3431, 0.9331], ["O", 0.3798, 0.192, 0.7513], ["O", 0.9672, 0.0124, 0.9613], ["Er", 0.6576, 0.5056, 0.9337], ["O", 0.4786, 0.5367, 0.6472], ["O", 0.9143, 0.2814, 0.7884], ["Si", 0.0844, 0.8012, 0.8355]]}, "definitions": "The barrier for holes is the channel's valence edge less the insulator's, and that for electrons is the insulator's conduction edge less the channel's. By our own rule, the glass's valence edge passes over one filled level for every 20 anions, which in oxides usually puts it 0.2 to 0.7 eV under the highest, and with nitrogen can put it further. Its conduction edge passes over up to as many empty levels that are spread over fewer than ten atoms.", "run_times": ["r²SCAN and HSE06 on the channel's crystal in our DFT code (4 atoms): 11 s on 16 vCPUs (Intel Xeon).", "melt, quench and vibrations of the glass with PET-MAD, 6 runs (110 atoms): 1,765 to 1,879 s each on 4 vCPUs (AMD EPYC).", "r²SCAN relaxation of the glass in our DFT code, 6 runs (110 atoms): 159 to 420 s each on 16 vCPUs (AMD EPYC, Intel Xeon).", "levels of the glass in our DFT code, once with HSE06 and twice with dielectric-dependent PBE0, 6 runs (110 atoms): 327 to 532 s each on 16 vCPUs (AMD EPYC, Intel Xeon).", "melt and quench of the insulator on the channel with PET-MAD, 10 runs (287 atoms): 1,208 to 2,146 s each on 16 vCPUs (AMD EPYC, Intel Xeon).", "r²SCAN relaxation of the stack in our DFT code, 10 runs (377 atoms): 475 to 1,125 s each on 16 vCPUs (AMD EPYC, Intel Xeon)."]}